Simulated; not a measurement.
{"formula": "CsNdO2", "space_group": "P6_3/mmc", "property": "Seebeck coefficient against doping and temperature", "of": {"carriers": "holes"}, "method": {"name": "Boltzmann equation at a constant relaxation time, on r²SCAN's bands with spin–orbit coupling", "program": "VASP 6.6.1 and BoltzTraP2 26.3.1", "known_error": "In our only tests with gaps over 1 eV in r²SCAN, on three oxides and TiCoSb, whose gaps reach 2.2 eV, it fell short of all 14 measured coefficients, typically by a third. Our checks add no k-points between the lines that a note describes, so a value can occasionally be off by several times what they show, above all where many bands cross near an edge, as in a supercell."}, "notes": ["The bands are VASP's, with its own PAW files, since our DFT code can't give spin–orbit coupling with the PAW files that we made to hold 4f in the core. So their gap without the coupling can differ from the ground state's.", "Each mass is that of one parabolic band with as many holes and the same conductivity or Seebeck coefficient.", "The values without an axis are for grains of all orientations side by side.", "While one sign of carrier conducts, the coefficient depends on how the relaxation time changes with energy, and not on its length. The second set of values has scattering in proportion to the density of states, which in doped crystals missed measurements by more, nearly always falling short, and sometimes had the wrong sign.", "Doping only moves the Fermi level in the static crystal's bands, which is crude at 10²¹ per cm³. Phonon drag and polarons are left out, and whether the crystal can be so doped or so heated isn't calculated.", "The remaining notes are on the crystal's structure and ground state.", "Nd is calculated as trivalent, with its 4f electrons held in the core, so their moment and levels are left out. Its PAW file is pslibrary's, regenerated with an added f projector that was set by agreement with VASP.", "The gap in r²SCAN is usually too narrow, but the 4f levels that are left out, above all Pr's and Tb's, can really lie inside a wide gap, and make the real one narrower still."], "caution": "Some of these results are doubtful; see the notes after them.", "structure": {"cell": {"a": 3.684, "c": 13.791}, "sites": [["Cs", "2c", "1/3", "2/3", 0.25], ["Nd", "2a", 0, 0, 0], ["O", "4f", "1/3", "2/3", 0.5855]], "relaxed_in": "r²SCAN", "starting_structure": "a measured one from the Crystallography Open Database"}, "values": {"net_doping_per_cm3": [1e+18, 1e+19, 1e+20, 1e+21], "seebeck_coefficient_microvolt_per_K": {"300 K": [728, 530, 337, 171], "600 K": [847, 648, 451, 258], "900 K": [900, 701, 503, 307]}, "seebeck_coefficient_with_scattering_by_density_of_states_microvolt_per_K": {"300 K": [608, 410, 217, 54], "600 K": [750, 552, 354, 166], "900 K": [832, 633, 435, 244]}, "seebeck_coefficient_by_axis_microvolt_per_K": {"a": {"300 K": [725, 527, 334, 166], "600 K": [847, 649, 451, 259], "900 K": [908, 710, 512, 316]}, "c": {"300 K": [731, 534, 341, 178], "600 K": [847, 648, 450, 257], "900 K": [887, 688, 490, 292]}}, "conductivity_over_relaxation_time_1e18_per_ohm_m_s": {"300 K": [0.011, 0.11, 1.1, 8.5], "600 K": [0.0052, 0.052, 0.52, 4.8], "900 K": [0.0037, 0.037, 0.36, 3.5]}, "conductivity_over_relaxation_time_by_axis_1e18_per_ohm_m_s": {"a": {"300 K": [0.0097, 0.097, 0.94, 7.6], "600 K": [0.0045, 0.045, 0.45, 4.1], "900 K": [0.0032, 0.032, 0.32, 3.1]}, "c": {"300 K": [0.013, 0.13, 1.3, 11], "600 K": [0.0067, 0.066, 0.66, 6.1], "900 K": [0.0045, 0.045, 0.45, 4.3]}}, "fermi_level_below_the_valence_band_top_eV": {"300 K": [-0.15, -0.09, -0.03, 0.04], "600 K": [-0.39, -0.27, -0.15, -0.03], "900 K": [-0.65, -0.47, -0.29, -0.11]}, "conductivity_mass_in_electron_masses": {"300 K": [2.6, 2.6, 2.7, 3.3], "600 K": [5.4, 5.4, 5.4, 5.9], "900 K": [7.7, 7.7, 7.7, 8.0]}, "seebeck_mass_in_electron_masses": {"300 K": [6.1, 6.2, 6.3, 7.4], "600 K": [7.7, 7.7, 7.7, 7.8], "900 K": [7.7, 7.7, 7.7, 7.7]}, "highest_power_factor_over_relaxation_time_1e10_W_per_m_K2_s": {"300 K": 25, "600 K": 32, "900 K": 33}, "doping_at_that_power_factor_per_cm3": {"300 K": 1e+21, "600 K": 1e+21, "900 K": 1e+21}, "seebeck_coefficient_at_that_power_factor_microvolt_per_K": {"300 K": 171, "600 K": 258, "900 K": 307}, "gap_of_these_bands_eV": 3.34}, "ground_state": {"method": "r²SCAN", "program": "our DFT code", "energy_above_hull_meV_per_atom": 0, "magnetic_order_without_4f_moments": "none"}, "notes_on_the_results": {"notes": ["The bands have a gap of 3.34 eV, against a gap of 3.38 eV without spin–orbit coupling. The 4f electrons of Nd are held in the core. That leaves out their moments, which would scatter the carriers, and their levels, which may lie in the gap and trap them.", "The sums count the calculated bands' states within 1.2 eV of the band edges, with BoltzTraP2's limit on the Fermi function's argument (fd._FD_XMAX) set to 60. For the second set, our script finds the mean squared velocity at each energy in bins of 0.005 meV, on up to eight randomly shifted k-meshes.", "BoltzTraP2 interpolated the bands from 175 k-points that symmetry leaves distinct, and misses further points near the edges by about 2 meV. The crystal's lattice planes lie up to 13.8 Å apart, so each k-point near a band edge was put on a line of 12 across the zone, at right angles to those planes. As a check, the sums were repeated with lines of half as many, and with a Fourier series that is smoother from one line to the next, each time with other random shifts. That changes the given tables of Seebeck coefficients and conductivities by 5% or less, with a coefficient's size taken as at least 86 μV/K and at most 500.", "The highest power factor is sought among the dopings of 10¹⁷ to 10²¹ per cm³ that give the coefficient the carriers' own sign, and leave the Fermi level within 0.5 eV of the gap. At 300, 600 and 900 K it is still rising at one of those limits.", "The remaining notes are on the crystal's structure and ground state.", "Only estimates put some other structures of this formula higher, so one may still be lower. They rest partly on a stored DFT result in VASP's r²SCAN, shifted by a fit to the scale of our DFT code's r²SCAN, and partly on a structure that a learned potential relaxed, and DFT didn't."]}, "run_times": {"this_property": ["VASP, r²SCAN single point, 2 runs (8 atoms): 35 s (50 k-points, light settings) and 88 s (192 k-points) on 4 vCPUs (AMD EPYC).", "VASP, r²SCAN single point with band energies (8 atoms, 72 k-points, bands at 79 k-points): 3.8 min on 4 vCPUs (AMD EPYC).", "VASP, r²SCAN+SOC single point with band energies, 4 runs (8 atoms, 72 k-points): from 4.6 min (bands at 29 k-points) to 22 min (bands at 95 k-points) on 16 vCPUs (AMD EPYC), summing to 45 min.", "BoltzTraP2, band interpolation and Boltzmann transport, 3 runs (8 atoms, 12 bands): from 16 s to 16 s (both of those: 175 irreducible k-points) on 4 vCPUs (AMD EPYC), summing to 48 s.", "Together these used 12 vCPU-hours."]}}